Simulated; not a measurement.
{"material": "amorphous C₇₀H₃₀ at 2.425 g/cm³", "nominal_atomic_percent": {"C": 70.0, "H": 30.0}, "how_its_cells_were_made": "Learned potentials (NEPs) cooled 6 melts of about 127 atoms (starting temperature 4000 K) at 8.8 to 140 K/ps, at the stated density. Of several coolings of each, the amorphous one of lowest energy was annealed by the learned potential PET-MAD. The amorphous ones were 5 from NEP89. VASP, in r²SCAN+rVV10 without spin, then relaxed each glass's atoms at 0 K. Springs hindered gas molecules from forming while it was hot. The density is an input. So fast a quench leaves far more dangling bonds than a real film has, and the composition may really crystallise or unmix.", "remarks": ["Some of these results are doubtful; see the notes after them."], "cell": "Number 3 of 5. One cell's values scatter about the glass's.", "atoms_in_the_cell": {"C": 88, "H": 38}, "structure": {"method": "A learned potential's quench, last relaxed in r²SCAN+rVV10 by our DFT code.", "cubic_cell_side_angstrom": 9.086, "positions_angstrom": {"C": [[5.51, 0.68, 0.01], [3.59, 8.7, 0.95], [7.71, 6.7, 0.02], [8.0, 2.75, 0.16], [7.94, 1.13, 5.87], [0.16, 3.46, 3.27], [6.5, 8.19, 6.82], [8.11, 4.24, 8.71], [0.32, 0.44, 2.11], [2.42, 7.7, 0.7], [4.21, 0.02, 8.67], [6.67, 8.91, 0.33], [1.89, 0.08, 7.85], [7.34, 3.68, 4.96], [8.22, 6.65, 3.59], [4.3, 4.44, 1.34], [4.95, 3.78, 3.87], [4.6, 4.26, 8.91], [7.14, 8.66, 4.01], [3.11, 0.81, 1.71], [7.17, 0.89, 4.58], [1.65, 1.09, 5.61], [5.72, 7.34, 7.78], [4.35, 7.89, 7.76], [8.37, 6.98, 7.74], [8.47, 3.03, 4.31], [5.95, 3.06, 4.72], [3.72, 1.57, 6.71], [2.74, 1.93, 1.08], [0.32, 4.36, 7.85], [7.78, 5.31, 0.5], [0.96, 0.71, 6.87], [7.6, 5.0, 1.9], [7.95, 5.91, 6.72], [4.81, 8.68, 4.03], [4.84, 0.95, 4.17], [4.44, 6.33, 2.83], [8.23, 7.91, 4.19], [7.15, 6.3, 2.61], [0.94, 3.13, 7.41], [7.97, 4.52, 7.26], [0.7, 0.85, 4.49], [4.55, 2.77, 8.58], [5.82, 6.77, 3.02], [0.73, 6.89, 8.09], [5.98, 1.66, 4.43], [2.47, 5.43, 8.76], [0.23, 5.93, 3.47], [8.8, 9.06, 6.32], [5.62, 2.01, 0.21], [2.53, 5.49, 4.34], [6.66, 3.64, 1.95], [3.6, 3.08, 4.01], [4.66, 2.52, 7.06], [4.93, 5.14, 4.7], [5.53, 3.48, 6.28], [9.08, 4.75, 2.59], [3.51, 1.56, 4.14], [5.93, 8.01, 3.64], [0.24, 8.48, 4.96], [2.45, 5.17, 5.8], [3.16, 2.19, 8.82], [1.79, 2.85, 1.6], [7.34, 2.0, 6.91], [7.91, 0.22, 8.56], [1.51, 6.53, 3.94], [8.17, 1.71, 8.16], [0.44, 1.91, 7.59], [6.37, 7.44, 0.05], [3.18, 0.93, 8.0], [1.07, 2.56, 2.7], [2.64, 0.74, 3.1], [3.9, 5.87, 3.98], [3.86, 5.84, 1.59], [1.65, 8.0, 8.5], [2.96, 1.33, 5.5], [1.16, 5.6, 8.2], [3.5, 4.88, 6.63], [8.57, 1.66, 4.69], [2.89, 6.28, 0.79], [4.79, 4.7, 6.05], [1.2, 1.13, 3.13], [6.74, 2.69, 0.83], [7.19, 3.47, 6.48], [1.36, 7.5, 5.09], [7.93, 8.36, 7.31], [3.47, 4.82, 8.09], [5.23, 3.72, 2.35]], "H": [[7.33, 4.74, 4.74], [3.08, 3.45, 4.88], [0.7, 4.82, 1.76], [2.65, 8.8, 3.43], [8.84, 2.67, 0.84], [8.63, 5.93, 5.87], [2.32, 7.99, 5.27], [2.49, 2.89, 8.39], [1.2, 6.94, 6.0], [8.77, 9.01, 0.05], [3.37, 3.9, 1.46], [3.03, 3.36, 3.16], [7.41, 7.09, 1.91], [5.99, 0.06, 6.72], [3.64, 7.13, 8.0], [5.68, 6.3, 7.47], [6.45, 7.74, 5.84], [8.37, 7.25, 0.72], [6.92, 9.04, 1.39], [6.35, 1.63, 7.11], [3.89, 8.15, 4.06], [4.93, 2.68, 2.19], [1.68, 7.85, 1.48], [8.41, 0.87, 2.15], [7.19, 3.09, 2.74], [5.59, 4.67, 8.66], [1.62, 3.74, 1.02], [5.89, 5.64, 4.48], [1.44, 5.17, 6.17], [2.2, 4.63, 3.76], [0.75, 0.63, 1.13], [4.11, 8.17, 6.72], [4.34, 8.18, 1.54], [6.98, 6.12, 6.29], [1.79, 3.24, 6.76], [0.22, 8.45, 2.27], [1.94, 7.04, 3.08], [5.71, 7.01, 0.79]]}}, "density": {"method": "It's an input.", "g_per_cm3": 2.42}, "pressure": {"method": "The static pressure at that density, in r²SCAN+rVV10 by our DFT code.", "known_error": "It was within 1.5 GPa of VASP's in 19 films. It depends on the quench, and isn't a prediction of a deposited film's stress.", "caution": "Some of these results are doubtful; see the notes after them.", "gpa": 15.9, "notes_on_the_results": {"caution": ["At this density the quenched network is strongly compressed, so the values below aren't those of a film that is free of stress."]}}, "thermal_conductivity": {"method": "Calculated by the harmonic theory of Allen and Feldman, in r²SCAN+rVV10 without spin, by our plane-wave PAW DFT code. That relaxed the cell's atoms again at its volume, to 0.003 eV/Å, and found its force constants by perturbation theory, at 500 eV and the k-point (¼, ¼, ¼). They were interpolated to 4×4×4 wavevectors. The long-ranged forces of the Born charges are left out in this cell, where the filled and empty levels at that k-point, which may be a defect's, lie within 0.5 eV, and the levels there are smeared by 0.05 eV. A mode's diffusivity sums its couplings to the others by the heat flux, and we gave that sum's delta function a Gaussian's standard deviation of 2.8 meV, which is four spacings of the lower half of the modes. The modes have Bose–Einstein statistics, and the structure is frozen at every temperature. Anharmonicity, the long free paths of sound waves, any electrons' heat and a film's interfaces are left out.", "known_error": "It failed its check, and can read far too low. For 17 films of silicon nitride, silicon and carbon at room temperature, it gave a median 0.7 of the measured value, and 0.4 to 1.0 for eight in ten. It told them apart no better than one constant does. Hydrogenated silicon came out at a third of the measured value, and a bulk diamond-like carbon at under a tenth. Three carbon films read 0.8 to 1.5 at room temperature, and 0.4 to 0.9 at 100 K.", "cautions": ["Some of these results are doubtful; see the notes after them."], "at_300_k_w_per_m_k": 1.59, "along_x_y_and_z_at_300_k_w_per_m_k": [1.62, 1.75, 1.41], "by_temperature_w_per_m_k": {"100 K": 0.402, "150 K": 0.733, "200 K": 1.06, "250 K": 1.34, "300 K": 1.59, "400 K": 1.97, "500 K": 2.23, "600 K": 2.41}, "notes_on_the_results": {"cautions": ["In this cell, halving or doubling the Gaussian changes the value at 100 K by 30%."]}}, "notes_on_the_results": {"remarks": ["1 of the 6 melts ended with crystallites or stacked layers, and is left out."]}, "run_times": ["r²SCAN+rVV10 relaxation, perturbation theory and Allen–Feldman sums in our DFT code (126 atoms): 406 s on 16 vCPUs (AMD EPYC)."]}